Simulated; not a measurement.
{"formula": "Tl2HfSi2O7", "space_group": "P2_1/m", "property": "refractive index and optical absorption", "method": {"name": "r²SCAN by independent particles, moved to HSE06's gap, without excitons, local fields, phonons or spin–orbit coupling", "program": "dft", "known_error": "In our tests on 54 crystals with direct gaps over 1.2 eV, it missed the refractive index measured below the gap by 3% on average, while Abbe numbers were about a quarter too high, and absorption near the edge was often only half the measured."}, "notes": ["The onsets share the error of HSE06's gap. In our tests on 56 compounds of Tl, Pb or Bi, HSE06 without spin–orbit coupling missed the measured gap by 0.5 eV on average, and was usually too wide.", "Coordinates of k are in the reciprocal axes of the conventional cell.", "The remaining notes are on the crystal's structure and ground state.", "The gap in r²SCAN is typically 20 to 30% too narrow, by our tests.", "With spin–orbit coupling a gap in r²SCAN is usually too narrow, so it needn't be nearer the real one than the gap without."], "caution": "Some of these results are doubtful; see the notes after them.", "values": {"refractive_index_at_long_wavelengths": 1.97, "electronic_permittivity": 3.88, "refractive_index_at_589_nm": 2.02, "refractive_index_at_589_nm_by_polarisation": {"at 20° from a": 1.96, "along b": 2.03, "at 38° from c": 2.05}, "birefringence_at_long_wavelengths": 0.081, "birefringence_at_589_nm": 0.09, "abbe_number": 30, "onset_of_direct_absorption_at_1_per_μm_eV": 5.03, "onset_above_band_gap_eV": 0.04, "onset_of_direct_absorption_at_10_per_μm_eV": 5.22, "direct_absorption_at_589_nm_per_μm": 0, "efficiency_of_an_ideal_solar_cell_0.5_μm_thick_by_direct_absorption_percent": 0.0}, "structure": {"cell": {"a": 7.258, "b": 5.623, "c": 9.002, "beta": 107.97}, "sites": [["Tl", "2e", 0.1837, 0.25, 0.0399], ["Tl", "2e", 0.2967, 0.25, 0.4647], ["Hf", "2e", 0.7672, 0.25, 0.2394], ["Si", "2e", 0.5672, 0.25, 0.8219], ["Si", "2e", 0.9082, 0.25, 0.6686], ["O", "2e", 0.6963, 0.25, 0.6999], ["O", "2e", 0.714, 0.25, 0.9982], ["O", "2e", 0.8566, 0.25, 0.4807], ["O", "4f", 0.022, 0.0121, 0.7487], ["O", "4f", 0.4355, 0.0123, 0.7806]], "relaxed_in": "r²SCAN", "starting_structure": "a guess, made by putting other elements into another crystal's structure, and relaxing or resizing it with learned potentials"}, "ground_state": {"method": "r²SCAN", "program": "dft", "energy_above_hull_meV_per_atom": 0, "magnetic_order": "none"}, "notes_on_the_results": {"notes": ["Every transition is moved up by 0.74 eV, which makes the least direct gap 5.03 eV, as in HSE06. The band gap in HSE06 is 5.00 eV, and without phonons nothing is absorbed between the two.", "The transition across r²SCAN's least direct gap, at a point near k = (0.47, 0.46, 0.02), is allowed: its Kane energy 2|p|²/m is 1.36 eV, as a mean over polarisations. Several states lie at each end, and the Kane energy is summed over those at one end. Another strong transition lies only 0.05 eV higher, and isn't counted.", "The polarisations' onsets lie close together: their spread, from where one reaches 1 per μm to where all do, is 0.08 eV.", "Up to 12 eV, the mean ε₂, smoothed by 0.1 eV, has peaks of 5.2 at 6.6 eV and 6.1 at 7.9 eV.", "Spin–orbit coupling, which is left out, narrows the least direct gap by 0.22 eV, and may move the onsets by as much."]}, "run_times": {"this_property": ["HSE06 single point with band energies (24 atoms, 18 k-points, bands at 8 k-points): 33 s on 16 vCPUs (Intel Xeon).", "r²SCAN single point with independent-particle optics (24 atoms, 48 k-points, 186 bands, k·p interpolation between the k-points): 95 s on 4 vCPUs (Intel Xeon).", "r²SCAN single point with independent-particle optics (24 atoms, 48 k-points, 1 k-point for the optics, 53 empty bands): 41 s on 4 vCPUs (Intel Xeon).", "Together these used 18 vCPU-minutes."]}}